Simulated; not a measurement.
{"formula": "InTi5Se8", "space_group": "C2/m", "property": "band gap", "method": {"name": "HSE06, without phonons or spin–orbit coupling", "program": "dft", "known_error": "In our tests on 44 magnetic insulators of 3d metals, HSE06 missed the measured gap, mostly an edge of absorption, by 0.7 eV on average, and was usually too wide."}, "notes": ["The least direct gap is taken within one spin.", "HSE06's band edges were sought on its k-mesh, at points where the ground state's bands lie at or near their edges, and where its own levels pointed to a narrower gap. So a place that symmetry doesn't fix is usually taken from those bands, and is only rough.", "HSE06 can hold up moments and open a false gap in a compound that is really a metal, as many with one d electron or a mixed valence are.", "HSE06 with spin–orbit coupling isn't set up here for magnets.", "Spin–orbit coupling, which is left out, may change this gap.", "Coordinates of k are in the reciprocal axes of the conventional cell.", "The remaining notes are on the crystal's structure and ground state.", "Without a U, r²SCAN can turn an insulating sulfide or selenide with moments into a metal, as r²SCAN did GaV₄S₈ in our tests, though most such metals had no gap in HSE06 either.", "r²SCAN can give a metal moments that are too large, or that the real one lacks, and can choose the wrong order."], "caution": "Some of these results are doubtful; see the notes after them.", "structure": {"cell": {"a": 18.861, "b": 3.616, "c": 9.157, "beta": 103.98}, "sites": [["In", "2a", 0, 0, 0], ["Ti", "2d", 0, 0.5, 0.5], ["Ti", "4i", 0.1503, 0, 0.4886], ["Ti", "4i", 0.2094, 0, 0.8522], ["Se", "4i", 0.0733, 0, 0.6745], ["Se", "4i", 0.2609, 0, 0.3425], ["Se", "4i", 0.3394, 0, 1.0019], ["Se", "4i", 0.4147, 0, 0.6846]], "relaxed_in": "r²SCAN", "starting_structure": "a calculated one, made by putting other elements into a structure from the Materials Project or the Crystallography Open Database and relaxing it with the learned potential PET-OMat"}, "values": {"band_gap_eV": 0.5, "gap_type": "indirect", "valence_top_at": "near k = (1, 0.2, 0)", "conduction_bottom_at": "Γ", "least_direct_gap_eV": 0.62, "least_direct_gap_at": "near k = (0.98, 0.09, −0.49)", "band_gap_with_spin_orbit_eV": null, "sizes_of_the_largest_moments_within_atomic_spheres_μB": {"Ti": 0.83}}, "ground_state": {"method": "r²SCAN", "program": "dft", "energy_above_hull_meV_per_atom": 11, "band_gap_eV": 0.0, "magnetic_order": "ferromagnetic", "kind_of_order_is_decided_in_this_method": false}, "notes_on_the_results": {"notes": ["Both edges belong to the majority spin.", "HSE06's state is the lower of two that were found with the d or f orbitals filled differently, by 24 meV per atom.", "HSE06's run for the gap ends with other moments than the ground state's: the net moment per formula unit goes from 3.98 to 5.00 μB.", "The remaining notes are on the crystal's structure and ground state.", "The magnetic order is undecided, since the lowest states are too close to rank with confidence."]}, "run_times": {"this_property": ["HSE06 single point with band energies (14 atoms, 60 k-points, bands at 10 k-points, spin-polarised): 3.6 min on 16 vCPUs (AMD EPYC).", "HSE06 single point with band energies, 4 runs (14 atoms, 60 k-points, spin-polarised): from 2.8 min to 3.4 min (both of those: bands at 15 k-points) on 32 vCPUs (AMD EPYC), summing to 12 min.", "PBEsol+U single point, 2 runs (14 atoms, 10 k-points, spin-polarised): 17 to 19 s each on 4 vCPUs (AMD EPYC).", "PBEsol+U search for the lowest filling of the orbitals (14 atoms, 10 k-points, spin-polarised, light settings): 4.9 min on 4 vCPUs (AMD EPYC).", "Together these used 7.7 vCPU-hours."]}}